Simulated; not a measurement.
{"formula": "VIrGa", "space_group": "Cmcm", "property": "plasma frequency and Fermi velocity", "method": {"name": "r²SCAN", "program": "The DFT code and BoltzTraP2 26.3.1", "known_error": "In our tests on 28 metals, its plasma frequencies missed the measured ones by 13% in the median and were mostly too high, most of all in the magnets Fe and FeSn, at 1.7 and 2.6 times the measured."}, "notes": ["BoltzTraP2 interpolated the bands from 1440 irreducible k-points. The sums over the Fermi surface are at 300 K, without spin–orbit coupling. The plasma frequency is Drude's, unscreened. All electrons are taken to have one mean free path λ, which isn't calculated. Correlations that make electrons heavier are left out.", "These are the figures of the magnetic order that is given, and can change much with that order."], "caution": "The crystal's structure or ground state is in some doubt; see the notes after the results.", "structure": {"cell": {"a": 4.201, "b": 9.448, "c": 4.174}, "sites": [["V", "4c", 0, 0.0735, 0.25], ["Ir", "4c", 0, 0.4055, 0.25], ["Ga", "4c", 0, 0.7518, 0.25]], "relaxed_in": "r²SCAN", "starting_structure": "a calculated one from the Alexandria database"}, "values": {"plasma_frequency_eV": 3.71, "rms_fermi_velocity_1e5_m_per_s": 3.83, "resistivity_times_mean_free_path_1e-16_ohm_m2": 14.9, "lowest_plasma_frequency_eV": 2.4, "highest_plasma_frequency_eV": 4.95, "resistivity_times_mean_free_path_along_best_axis_1e-16_ohm_m2": 7.93, "resistivity_times_mean_free_path_along_worst_axis_1e-16_ohm_m2": 43.3}, "ground_state": {"method": "r²SCAN", "program": "dft", "energy_above_hull_meV_per_atom": 35, "magnetic_order": "antiferromagnetic"}, "notes_on_the_results": {"notes": ["The plasma frequency is 4.95 eV along c, 3.32 along a and 2.40 along b, with a root mean square of 3.71. On their own k-mesh, these sums have 0.49 states per eV and atom at the Fermi level.", "The resistivity times λ is 7.93 × 10⁻¹⁶ Ω m² along c, 19.1 along a and 43.3 along b, with a harmonic mean of 14.9.", "The remaining notes are on the crystal's structure and ground state.", "Only some starts reach its moments, and DFT often gives such a metal moments that the real one lacks, so this one's may not be real."]}, "run_times": {"this_property": ["r²SCAN single point with band energies, 9 runs (12 atoms, 576 k-points, spin-polarised): from 12 s (bands at 90 k-points) to 75 s (bands at 480 k-points) on 16 vCPUs, summing to 6.7 min.", "BoltzTraP2, band interpolation and Boltzmann transport, 4 runs (12 atoms, 18 bands): from 6 s (90 irreducible k-points) to 24 s (1,440 irreducible k-points) on 4 vCPUs (AMD EPYC), summing to 46 s.", "Together these used 1.8 vCPU-hours."]}}